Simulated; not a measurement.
{"property": "core-level binding energies and their shifts (XPS)", "surface": "AlN(10-10), with one F on each top Al and one H on each top N", "species": "The face's own top atoms, with nothing added.", "structure_from": "r²SCAN+rVV10 in our DFT code relaxed it.", "series": ["Core levels of AlN(10-10), changing how the surface is ended"], "slab": "The slab was cut from the bulk crystal, with 4 bilayers and the same ending on its back. That and the lowest 2 bilayers are held. The best arrangements from annealing with the learned potential PET-MAD-S were at most 0.01 eV lower in DFT. Here its cell has 48 Al, 48 N, 12 F and 12 H in all, on 0.93 nm².", "definition": "A binding energy is the energy that takes one electron out of that atom's core shell, with the other electrons relaxed and the nuclei held, as in the main line of an X-ray photoelectron spectrum (XPS). It counts from the clean face's vacuum level, with the substrate's own lines held where they are on the clean face, as spectra are aligned in practice. A measured spectrum counts from the sample's Fermi level, and so lies several eV lower, so it's the distances between the lines here, the substrate's included, that compare with one. A shift is this line less the other, so that a positive one is a higher binding energy. Its initial-state part is the change in the depth of the shell's Kohn–Sham level without a hole, and its final-state part is the rest, which is negative where the hole is better screened. Satellites, multiplets and vibrations are left out.", "method": "Plane-wave PAW DFT in VASP 6.6.1, in r²SCAN, HSE06 and PBEsol, all on that one structure, with a cutoff of 450 eV, real-space projectors, Gaussian smearing of 0.05 eV, the Γ point, and the Coulomb kernel cut off across the vacuum. The PAW files are Al_GW, N_GW, F and H. Each energy is the difference of two self-consistent total energies, with and without the hole (ΔSCF). The hole is spherical and has no spin, and the rest of the core is frozen. The runs have no spin. The electron leaves the slab. Our own classical correction turns the thin slab, with a hole in every cell, into a thick solid with one hole. It treats the hole as a charge in a layered dielectric (after Komsa and Pasquarello, Phys. Rev. Lett. 110, 095505, 2013), whose permittivity is the slab's own answer to a field in r²SCAN. With a hole the bands' fillings are held, with few or no empty bands, so VASP's warnings of too few bands and of their order are expected. The energy is minimised until a step gains under 3 meV, or for at most 16 steps (twice, if those still gain over 30), in PBEsol from the ground state's orbitals, and then in each other functional from the last one's. That aims at the state which grows out of the ground state, though where the hole pulls an empty level down, electrons can drift into it. Charges are Bader's, from critic2, and count the hole's own. They're only a rough guide to a shift, since a hole makes its atom's basin swell, and the border between two atoms of one element moves easily. A bond here is a distance within about 0.4 Å of the sum of two covalent radii.", "scale": "The calculation gives only differences, so each functional is made to match one measured line of each element, which no shift depends on: F 1s at 694.31 eV in HF gas (as given by Beach, 1985); Al 2p3/2 at 72.7 eV from the Fermi level in aluminium (as given by Preobrajenski et al., 2021), with HSE06 made to match r²SCAN on AlCl3 gas instead; N 1s at 405.52 eV in NH3 gas (as given by Jana and Herbert, 2023). ", "known_errors": "Our lab check was on OH, water and small molecules on oxides, half of them on TiO₂. r²SCAN missed 14 measured shifts between two lines of one element in one sample by 0.30 eV on average, or 11% of their mean size (HSE06 by 0.31 eV and PBEsol by 0.29 eV), and by 1.1 at most, and had the right sign in 14 of the 14 of 0.2 eV or more. It missed 4 distances between lines of unlike elements by 0.34 eV on average, or 0.16% (HSE06 by 0.26 eV and PBEsol by 0.53 eV), and by 0.5 at most. That met our own marks. It had no case like this one, with such a species on this sort of substrate, so these values' errors may be larger. The scale of Al is set in a metallic crystal, and carries over to other materials less well. On such scales r²SCAN's binding energies of gases were off from measurements by -0.1 to +0.1 eV for Sn, -1.2 to -0.3 eV for Ti, -1.1 to -0.3 eV for Cr, +0.3 to +0.4 eV for Fe and +0.2 to +0.9 eV for Co (at most 0.3%), and no other element was tested. A distance between such a line and another element's has that error too, and shifts between like compounds should be surer. On the molecules by which we chose the PAW files, r²SCAN's shifts differed on average from those of all-electron PySCF, whose whole core relaxes, by 0.03 eV for F (3%; 8 molecules; 0.01 eV in the final-state part alone), 0.15 eV for Al (6%; 6 molecules; 0.09 eV in the final-state part alone) and 0.04 eV for N (1%; 8 molecules; 0.02 eV in the final-state part alone). In tests on a few insulators and semiconductors, a line moved by 0.03 eV on average and 0.16 at most with the holes twice as far apart, at the same coverage (21 holes, in PBEsol); by 0.03 eV on average and 0.10 at most with a thicker slab (9 holes, in PBEsol); by 0.01 eV on average and 0.08 at most with a finer k-mesh (15 holes, in PBEsol); by 0.03 eV on average and 0.13 at most with a cutoff of 600 eV and exact projectors (9 holes, in r²SCAN). Between our thin slabs of one compound, the distance of the substrate's own lines from each other varies by up to about 0.4 eV (0.7 in SrTiO₃). A line also depends on its structure: bonds 0.02 Å shorter moved one molecule's Hf 4f by 0.22 eV.", "substrate": {"about": "Its own lines are of a hole on one atom near the clean slab's middle, which is only 6 Å under its outermost atoms, moved by their initial-state shifts to the mean of that element's atoms there.", "binding_energy_eV": {"Al 2p3/2": {"r²SCAN": 80.05, "HSE06": 80.03, "PBEsol": 79.81}, "N 1s": {"r²SCAN": 403.44, "HSE06": 403.57, "PBEsol": 403.5}}, "electronic_permittivity_in_the_slab's_middle_in_r²SCAN": 4.1}, "lines": [{"line": "F 1s", "atom": "F1", "which_is": "F bonded to Al", "atoms_like_it_with_itself": 6, "bond_lengths_ang": {"Al": [1.66]}, "height_over_the_clean_face's_outermost_heavy_atom_ang": 0.0, "binding_energy_eV": {"r²SCAN": 691.27, "HSE06": 691.21, "PBEsol": 691.18}, "in_r²SCAN": {"bader_charge_without_and_with_the_hole_e": [-0.85, 0.0], "correction_for_the_hole's_images_already_included_eV": 3.56}}, {"line": "Al 2p3/2", "atom": "Al2", "which_is": "Al bonded to F and 3 N", "atoms_like_it_with_itself": 6, "bond_lengths_ang": {"F": [1.66], "N": [1.89, 1.89, 1.89]}, "height_over_the_clean_face's_outermost_heavy_atom_ang": -1.6, "binding_energy_eV": {"r²SCAN": 80.33, "HSE06": 80.33, "PBEsol": 80.08}, "shifts": [{"from": "the substrate's own line", "eV": {"r²SCAN": 0.28, "HSE06": 0.3, "PBEsol": 0.27}, "initial-state_part_in_r²SCAN_eV": -0.22, "final-state_part_in_r²SCAN_eV": 0.5}], "in_r²SCAN": {"bader_charge_without_and_with_the_hole_e": [2.43, 2.8], "correction_for_the_hole's_images_already_included_eV": 3.32}}, {"line": "N 1s", "atom": "N3", "which_is": "N bonded to H and 3 Al", "atoms_like_it_with_itself": 6, "bond_lengths_ang": {"H": [1.03], "Al": [1.88, 1.88, 1.89]}, "height_over_the_clean_face's_outermost_heavy_atom_ang": -1.6, "binding_energy_eV": {"r²SCAN": 404.62, "HSE06": 404.71, "PBEsol": 404.6}, "shifts": [{"from": "the substrate's own line", "eV": {"r²SCAN": 1.18, "HSE06": 1.14, "PBEsol": 1.1}, "initial-state_part_in_r²SCAN_eV": 0.43, "final-state_part_in_r²SCAN_eV": 0.75}], "in_r²SCAN": {"bader_charge_without_and_with_the_hole_e": [-2.07, -1.62], "correction_for_the_hole's_images_already_included_eV": 3.32}}, {"line": "Al 2p3/2", "atom": "Al4", "which_is": "Al bonded to 4 N", "atoms_like_it_with_itself": 6, "bond_lengths_ang": {"N": [1.88, 1.88, 1.88, 1.89]}, "height_over_the_clean_face's_outermost_heavy_atom_ang": -2.4, "binding_energy_eV": {"r²SCAN": 80.26, "HSE06": 80.24, "PBEsol": 80.02}, "shifts": [{"from": "the substrate's own line", "eV": {"r²SCAN": 0.21, "HSE06": 0.21, "PBEsol": 0.21}, "initial-state_part_in_r²SCAN_eV": -0.01, "final-state_part_in_r²SCAN_eV": 0.22}], "in_r²SCAN": {"bader_charge_without_and_with_the_hole_e": [2.41, 2.72], "correction_for_the_hole's_images_already_included_eV": 3.23}}, {"line": "N 1s", "atom": "N5", "which_is": "N bonded to 4 Al", "atoms_like_it_with_itself": 6, "bond_lengths_ang": {"Al": [1.88, 1.88, 1.89, 1.89]}, "height_over_the_clean_face's_outermost_heavy_atom_ang": -2.5, "binding_energy_eV": {"r²SCAN": 403.55, "HSE06": 403.68, "PBEsol": 403.62}, "shifts": [{"from": "the substrate's own line", "eV": {"r²SCAN": 0.11, "HSE06": 0.11, "PBEsol": 0.11}, "initial-state_part_in_r²SCAN_eV": -0.12, "final-state_part_in_r²SCAN_eV": 0.23}], "in_r²SCAN": {"bader_charge_without_and_with_the_hole_e": [-2.4, -1.76], "correction_for_the_hole's_images_already_included_eV": 3.24}}], "agreement_of_the_functionals": {"shifts_whose_sign_they_agree_on": 4, "shifts_whose_sign_they_disagree_on": 0, "their_mean_span": "0.03 eV, or 6% of the shifts' mean size"}, "structure": {"about": "In Å, with z along the outward normal. The atoms with lines are numbered, and the slab's nearest atoms follow.", "cell_ang": [[10.556, 0.0, 0.0], [-4.685, 8.773, 0.0], [0.0, 0.0, 23.0]], "atoms": ["F1 0.00 0.00 0.00", "Al2 -5.36 3.45 -1.55", "N3 -1.17 2.20 -1.60", "Al4 -2.84 2.03 -2.45", "N5 -1.39 -0.70 -2.47", "H -1.35 2.52 -0.63", "Al -0.28 0.53 -1.55", "F -5.08 2.93 0.00", "Al -1.66 -0.18 -4.25", "Al -0.50 -2.35 -2.45", "Al -0.11 3.49 -2.45", "N -3.73 3.69 -2.47", "N -3.91 0.73 -1.60", "N -2.56 1.49 -4.23", "N -6.47 2.22 -2.47", "Al -3.02 -0.93 -1.55", "N -6.26 5.12 -1.60", "H 1.00 -1.87 -0.64", "H -4.08 1.06 -0.64", "H -6.43 5.44 -0.64", "N 1.35 0.76 -2.47", "F -2.74 -1.46 0.00", "N 1.17 -2.19 -1.60", "F -2.34 4.39 0.00", "Al -5.58 0.57 -2.45", "Al -2.63 4.92 -1.55", "Al -4.01 4.21 -4.25", "N -0.21 -2.89 -4.23", "N 0.18 2.96 -4.23"]}, "run_times": ["the ground state of a slab in VASP, in PBEsol and then r²SCAN and then HSE06, with its answer to a field (120 atoms): 993 s on 16 vCPUs (AMD EPYC).", "a core hole of a slab in VASP, in PBEsol and then r²SCAN and then HSE06, 7 runs (120 atoms): 322 to 586 s each on 16 vCPUs (AMD EPYC, Intel Xeon)."]}